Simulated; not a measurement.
{"formula": "C4H4CdN4O6", "space_group": "P2_1/c", "property": "spin–orbit splittings at the band edges", "method": {"name": "r²SCAN with spin–orbit coupling", "program": "dft", "known_error": "In our tests on 11 semiconductors with no atom heavier than tellurium, r²SCAN's split-off energies were typically 5% under the measured ones (in Carrier and Wei, arXiv:cond-mat/0403409), while its gaps are usually too narrow, and its spin splittings have had only one test against measurement (Sakano et al., arXiv:1205.3005)."}, "notes": ["The bands, and so the gap, were made self-consistent with spin–orbit coupling, with no atom moved.", "The crystal has an inversion, which with time reversal keeps every level twofold, so no band's spins are split.", "The remaining notes are on the crystal's structure and ground state.", "The gap in r²SCAN+rVV10 is typically 20 to 30% too narrow, by our tests."], "structure": {"cell": {"a": 7.049, "b": 9.264, "c": 14.266, "beta": 118.25}, "sites": [["Cd", "4e", 0.1423, 0.0656, 0.2844], ["C", "4e", 0.1212, 0.0534, 0.5976], ["C", "4e", 0.1335, 0.0357, 0.9619], ["C", "4e", 0.1739, 0.0756, 0.5165], ["C", "4e", 0.1836, 0.0659, 0.0663], ["O", "4e", 0.023, 0.7025, 0.7494], ["O", "4e", 0.2657, 0.6287, 0.3101], ["O", "4e", 0.2695, 0.7446, 0.5905], ["O", "4e", 0.3615, 0.6458, 0.8255], ["O", "4e", 0.4218, 0.1937, 0.278], ["O", "4e", 0.4778, 0.1683, 0.4398], ["N", "4e", 0.0495, 0.0303, 0.1043], ["N", "4e", 0.0531, 0.0222, 0.4191], ["N", "4e", 0.2211, 0.7412, 0.7959], ["N", "4e", 0.4521, 0.7075, 0.1228], ["H", "4e", 0.2217, 0.0972, 0.6762], ["H", "4e", 0.2431, 0.0652, 0.9316], ["H", "4e", 0.3165, 0.1354, 0.5311], ["H", "4e", 0.3346, 0.1172, 0.12]], "relaxed_in": "r²SCAN+rVV10", "starting_structure": "a measured one from the Crystallography Open Database"}, "values": {"r²SCAN_gap_without_the_coupling_eV": 2.88, "r²SCAN_gap_with_the_coupling_eV": 2.88, "valence_top_at": "Γ", "conduction_bottom_at": "Γ", "valence_spin_splitting_meV": 0, "valence_spin_splitting_coefficient_α_eV_Å": 0, "conduction_spin_splitting_meV": 0, "conduction_spin_splitting_coefficient_α_eV_Å": 0}, "ground_state": {"method": "r²SCAN+rVV10", "program": "dft", "energy_above_hull_meV_per_atom": 601, "magnetic_order": "none"}, "notes_on_the_results": {"notes": ["Without the coupling, neither edge is a threefold level that lies clear of the other bands, so no split-off energy is given."]}, "run_times": {"this_property": ["r²SCAN single point, 2 runs (76 atoms): 11 s (12 k-points) and 24 s (48 k-points) on 16 vCPUs (AMD EPYC).", "r²SCAN single point with band energies, 2 runs (76 atoms, 12 k-points): 25 s (bands at 32 k-points) and 34 s (bands at 55 k-points) on 16 vCPUs (AMD EPYC).", "r²SCAN+SOC single point with band energies (76 atoms, 12 k-points, with a search for the band edges over many further k-points): 2.6 min on 16 vCPUs (AMD EPYC).", "Together these used 67 vCPU-minutes."]}}